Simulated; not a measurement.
{"formula": "Mg4ZrTa3N8", "space_group": "R-3m", "property": "relaxed structure and formation energy", "method": {"name": "r²SCAN", "program": "dft", "known_error": "On compounds other than oxides and halides in our tests, it missed measured formation enthalpies by 0.06 eV per atom and volumes by 1.6% on average. Its competing phases and elements may have used any of our builds. Put on one zero, their energies agreed within 0.13 meV per atom in nine of ten, but about one magnetic run in fifty ended in another state."}, "notes": ["A learned potential took the relaxation's first steps, and DFT finished it. No distortion of lower symmetry was looked for, except any that an order of spins or orbitals brings, so the crystal may be unstable against one.", "The values with spin–orbit coupling rest on a further run, with no atom moved. All the others leave it out.", "The hull is built from a list of measured and predicted phases of these elements, in the same method. Most of those were relaxed by a learned potential and then loosely by DFT, which in a few left the potential's cell as it was.", "In our tests the cohesive energies of 22 transition metals missed by 0.4 eV per atom on average, and a compound carries its elements' errors in proportion.", "The states at the Fermi level are averaged over about 0.1 eV.", "A label such as Mg1 counts that element's sites, in the structure's order.", "The formation energy is relative to hcp Mg, ω-Zr (lower in r²SCAN than its usual form), bcc Ta and N₂ molecules.", "Our list of phases has no other structure of this formula, so none was compared."], "values": {"formation_energy_eV_per_atom": -1.343, "energy_above_hull_meV_per_atom": 85, "cohesive_energy_eV_per_atom": 6.01, "band_gap_eV": 0.0, "states_at_fermi_level_per_eV_per_atom": 0.23, "unenhanced_sommerfeld_coefficient_mJ_per_K2_per_mol_of_atoms": 0.53, "density_g_per_cm3": 8.24, "volume_Å3_per_atom": 10.62, "magnetic_order": "none", "formation_energy_with_spin_orbit_eV_per_atom": -1.34, "band_gap_with_spin_orbit_eV": 0.0, "states_at_fermi_level_with_spin_orbit_per_eV_per_atom": 0.23, "dimensions_of_bonding": 3, "is_polar": false, "nearest_neighbours_Å": {"Ta–N": 2.16, "Mg–N": 2.19, "Zr–N": 2.21}, "neighbours": {"Mg1": "6 N at 2.19 Å [MgN₆ octahedron]", "Mg2": "6 N (2 at 2.22 and 4 at 2.24 Å) [MgN₆ octahedron]", "Zr": "6 N at 2.21 Å and 6 Ta at 3.09 Å [ZrN₆ octahedron]", "Ta": "6 N (4 at 2.16 and 2 at 2.18 Å), 4 Ta at 3.09 Å and 2 Zr at 3.09 Å [TaN₆ octahedron]", "N1": "3 Ta at 2.18 Å and 3 Mg at 2.22 Å", "N2": "2 Ta at 2.16 Å, 3 Mg (1 at 2.19 and 2 at 2.24 Å) and 1 Zr at 2.21 Å"}, "shortest_distances_of_other_pairs_Å": {"Mg–Mg": 3.09, "Mg–Zr": 3.13, "Mg–Ta": 3.13}, "lowest_mixture_of_other_formulas": [{"formula": "Mg2TaN3", "space_group": "C2/m", "share_of_atoms": 0.542, "formation_energy_eV_per_atom": -1.323, "structure_is_by_analogy": true}, {"formula": "MgTa2N3", "space_group": "P6_3/mcm", "share_of_atoms": 0.292, "formation_energy_eV_per_atom": -1.404, "structure_is_from": "the Materials Project"}, {"formula": "MgZr3N4", "space_group": "Pm-3m", "share_of_atoms": 0.167, "formation_energy_eV_per_atom": -1.813, "structure_is_from": "our own calculations"}], "energy_above_that_mixture_meV_per_atom": 85}, "structure": {"cell": {"a": 6.172, "c": 15.453}, "sites": [["Mg", "3a", 0, 0, 0], ["Mg", "9e", 0.5, 0, 0], ["Zr", "3b", 0, 0, 0.5], ["Ta", "9d", 0.5, 0, 0.5], ["N", "6c", 0, 0, 0.2475], ["N", "18h", 0.1627, 0.8373, 0.0859]], "relaxed_in": "r²SCAN", "before_relaxation": {"source": "a calculated one from the Alexandria database", "space_group": "R-3m", "cell": {"a": 6.211, "c": 15.562}, "sites": [["Mg", "3a", 0, 0, 0], ["Mg", "9e", 0.5, 0, 0], ["Zr", "3b", 0, 0, 0.5], ["Ta", "9d", 0.5, 0, 0.5], ["N", "6c", 0, 0, 0.2474], ["N", "18h", 0.1623, 0.8377, 0.0857]]}}, "notes_on_the_results": {"notes": ["Through its 6 N, Mg1 shares edges with 6 Mg and 6 Ta, and corners with 6 Zr. Through its 6 N, Mg2 shares edges with 6 Mg, 2 Zr and 4 Ta, and corners with 6 Ta. Through its 6 N, Zr shares edges with 6 Mg and 6 Ta, and corners with 6 Mg. Through its 6 N, Ta shares edges with 6 Mg, 2 Zr and 4 Ta, and corners with 6 Mg.", "No lower state came from starting with parallel or opposed spins."]}, "run_times": {"relaxation_and_ground_state": ["The learned potential PET-MAD, first guess at the structure, which DFT may not use (16 atoms): 14 s on 4 vCPUs (AMD EPYC).", "r²SCAN single point, 5 runs (16 atoms): from 11 s (6×6×6 k-mesh, light settings) to 20 s (6×6×6 k-mesh, spin-polarised, light settings) on 4 vCPUs (AMD EPYC), summing to 77 s.", "r²SCAN single point, 6 runs: from 14 s to 18 s (both of those: 32 atoms, 108 k-points, spin-polarised, light settings) on 16 vCPUs, summing to 96 s.", "r²SCAN relaxation (16 atoms, 6×6×6 k-mesh, 5 steps): 9 s on 16 vCPUs (AMD EPYC).", "r²SCAN single point with band energies (16 atoms, 320 k-points, bands at 162 k-points): 10 s on 16 vCPUs (AMD EPYC).", "r²SCAN single point with density of states (16 atoms, 5×5×5 k-mesh, 10×10×10 k-mesh for the density of states): 12 s on 16 vCPUs (AMD EPYC).", "r²SCAN+SOC single point with density of states (16 atoms, 5×5×5 k-mesh, 10×10×10 k-mesh for the density of states): 30 s on 16 vCPUs (AMD EPYC).", "Together these used 48 vCPU-minutes."]}}